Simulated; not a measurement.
{"formula": "TiIrCuSn", "space_group": "F-43m", "property": "refractive index and optical absorption", "method": {"name": "r²SCAN by independent particles, moved to HSE06's gap, without excitons, local fields, phonons or spin–orbit coupling", "program": "dft", "known_error": "In our tests on 54 crystals with direct gaps over 1.2 eV, it missed the refractive index measured below the gap by 3% on average, while Abbe numbers were about a quarter too high, and absorption near the edge was often only half the measured."}, "notes": ["If p, d or f levels of Ir form a band edge, spin–orbit coupling mixes them, which can brighten a weak or forbidden transition, though not one that parity forbids.", "The onsets share the error of HSE06's gap. In our tests on nine compounds of Pd, Pt or Ir without moments, none an oxide, fluoride or chloride, HSE06 missed the measured gap by 0.3 eV on average, either way.", "The remaining notes are on the crystal's structure and ground state.", "In an intermetallic compound, boride, carbide or silicide of a transition metal, the gap in r²SCAN can be too wide as well as too narrow."], "caution": "Some of these results are doubtful; see the notes after them.", "values": {"refractive_index_at_long_wavelengths": 4.67, "electronic_permittivity": 21.8, "refractive_index_at_589_nm": 5.94, "abbe_number": null, "onset_of_direct_absorption_at_1_per_μm_eV": 1.49, "onset_above_band_gap_eV": 0.66, "onset_of_direct_absorption_at_10_per_μm_eV": 1.6, "direct_absorption_at_589_nm_per_μm": 94, "efficiency_of_an_ideal_solar_cell_0.5_μm_thick_by_direct_absorption_percent": 14.3}, "structure": {"cell": {"a": 6.284}, "sites": [["Ti", "4a", 0, 0, 0], ["Ir", "4c", 0.25, 0.25, 0.25], ["Cu", "4d", 0.75, 0.75, 0.75], ["Sn", "4b", 0.5, 0.5, 0.5]], "relaxed_in": "r²SCAN", "starting_structure": "a calculated one from the Open Quantum Materials Database"}, "ground_state": {"method": "r²SCAN", "program": "dft", "energy_above_hull_meV_per_atom": 107, "magnetic_order": "none"}, "notes_on_the_results": {"notes": ["Every transition is moved up by 0.47 eV, which makes the least direct gap 1.48 eV, as in HSE06. The band gap in HSE06 is 0.84 eV, and without phonons nothing is absorbed between the two.", "The transition across r²SCAN's least direct gap, at L, is weak: its Kane energy 2|p|²/m is 0.55 eV, as a mean over polarisations. That is summed over the 2 transitions within about 0.03 eV of the lowest. The first transition at that point whose mean Kane energy is 1 eV or more lies 0.48 eV higher.", "Up to 8 eV, the mean ε₂, smoothed by 0.1 eV, has peaks of 41 at 2.1 eV, 19 at 3.7 eV and 22 at 4.4 eV.", "Light of 589 nm lies above the direct gap, so the index there is the real part of a complex one, which we haven't tested and which can change fast with the wavelength. The index doesn't rise from 656 nm to 486, where it is 6.72 and 3.25, so it has no Abbe number.", "Sunlight (AM1.5G) offers 52.6 mA/cm² above the band gap of 0.84 eV, of which a film 500 nm thick on a mirror, with no reflection at its front, absorbs 29.0 by direct transitions. With only the radiative loss of a perfect absorber with that gap, a film's efficiency would be 14.3%. With so indirect a gap a real film also absorbs with a phonon's help, as silicon does, and could be far more efficient."]}, "run_times": {"this_property": ["HSE06 single point with band energies (4 atoms, 6×6×6 k-mesh, bands at 3 k-points): 11 s on 16 vCPUs (Intel Xeon).", "r²SCAN single point with independent-particle optics (4 atoms, 8×8×8 k-mesh, 55 bands, k·p interpolation between the k-points): 27 s on 4 vCPUs (Intel Xeon).", "r²SCAN single point with independent-particle optics (4 atoms, 8×8×8 k-mesh, 1 k-point for the optics, 17 empty bands): 9 s on 4 vCPUs (Intel Xeon).", "Together these used 5.3 vCPU-minutes."]}}